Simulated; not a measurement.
{"series": "on hydroxylated monoclinic HfO₂(-111), with 2.3 terminal OH and 2.3 bridging OH per nm²: MCl₃ binds at O–H and loses Cl as HCl", "what_changes": "the central atom M", "about": "These values are gathered from the members' own records, and the series may have further members that aren't given here. A pair of members is compared in the methods that have both. The methods disagree on it if two put it in opposite orders, each by more than any stated margin, and it's otherwise too close to tell if one is within that margin. Signs are counted likewise. A percentage is null where the mean size is within the margin. Agreement between methods doesn't show that they're right.", "quantities": [{"quantity": "the barrier from the lowest earlier minimum on the surface to the saddle, in eV", "methods_and_checks": ["Plane-wave PAW DFT on slabs in VASP 6.6.1, with no zero-point terms. A learned potential proposed the structures, r²SCAN+rVV10 converged them, and any other method is a single point on those. This sort of step missed our check against measurements. Against 4 measured apparent activation energies, of silanes with silica's OH and of water with Al–CH₃, with zero-point terms added, r²SCAN+rVV10 was off by 0.27 eV on average (31% of their mean size), and too low in 2. On the same structures the error was 0.26 eV (30%) in HSE06-D3(BJ), 0.28 eV (33%) in rev-vdW-DF2, 0.48 eV (56%) in RPBE. Of 5 differences over 0.3 eV between those cases, r²SCAN+rVV10 had the right sign in 3, and was off by 0.45 eV (55%) on average. One reference was measured in supercritical CO₂, and one is our slope through two measured rates. No barrier of a metal precursor, or on a nitride, was checked. As a rough test of energies, one molecule's ligand exchanges in r²SCAN+rVV10 released this share of a whole cycle's measured heat, which includes the film's condensation: 72% for Al₂O₃. These checks, and any counts of repeated searches, are from calculations in our DFT code, another code. On our DFT code's structures for 81 cases, VASP's barriers and energies differed from that code's by a mean 0.016 eV in r²SCAN+rVV10 (1.4% of their mean size), by 0.009 eV or less in HSE06-D3(BJ) and RPBE (under 1%), and by 0.031 eV in rev-vdW-DF2 (3%). In the 38 quickest of 64 cases that were repeated whole, r²SCAN+rVV10's values differed by a median 0.013 eV (1%). But three of those searches ended with another path or site, and had values up to fourfold, or 1.5 eV, apart. RPBE has no dispersion term, so can put a state that dispersion binds, as it does a large adsorbed molecule, far too high. The methods' agreement is therefore also counted without it."], "members": [{"member": "Al (monomer)", "note": "Only a part of the step has a saddle."}, {"member": "As", "note": "Its own record lists a doubt. In its adsorbed state a bond of the gas is already over 20% longer.", "r²SCAN+rVV10": 0.49, "HSE06-D3(BJ)": 0.51, "rev-vdW-DF2": 0.44, "RPBE": 0.47}, {"member": "B", "note": "Its own record lists a doubt. Its largest rise ends at a product far above its lowest. Its saddle is very loose, or another motion's.", "r²SCAN+rVV10": 0.84, "HSE06-D3(BJ)": 0.86, "rev-vdW-DF2": 0.77, "RPBE": 0.54}, {"member": "Ga (monomer)", "note": "Its own record lists a doubt.", "r²SCAN+rVV10": 1.33, "HSE06-D3(BJ)": 1.35, "rev-vdW-DF2": 1.26, "RPBE": 1.21}, {"member": "In (monomer)", "note": "The path rises with no saddle."}, {"member": "P", "note": "Only a part of the step has a saddle."}], "agreement": {"margin": 0.03, "all methods but RPBE": {"on_each_member's_sign": {"agree": 3, "disagree": 0}, "on_each_pair's_order": {"agree": 3, "disagree": 0}}, "all methods": {"on_each_member's_sign": {"agree": 3, "disagree": 0}, "on_each_pair's_order": {"agree": 3, "disagree": 0}}, "HSE06-D3(BJ) against r²SCAN+rVV10": {"on_each_member's_sign": {"agree": 3, "disagree": 0}, "on_each_pair's_order": {"agree": 3, "disagree": 0}, "mean_difference": 0.02, "mean_absolute_difference_as_percent_of_the_mean_size": 2.3, "mean_absolute_difference_in_changes_between_members_as_percent_of_their_mean_size": 0.0}, "rev-vdW-DF2 against r²SCAN+rVV10": {"on_each_member's_sign": {"agree": 3, "disagree": 0}, "on_each_pair's_order": {"agree": 3, "disagree": 0}, "mean_difference": -0.0633, "mean_absolute_difference_as_percent_of_the_mean_size": 7.1, "mean_absolute_difference_in_changes_between_members_as_percent_of_their_mean_size": 2.4}, "RPBE against r²SCAN+rVV10": {"on_each_member's_sign": {"agree": 3, "disagree": 0}, "on_each_pair's_order": {"agree": 3, "disagree": 0}, "mean_difference": -0.147, "mean_absolute_difference_as_percent_of_the_mean_size": 16.5, "mean_absolute_difference_in_changes_between_members_as_percent_of_their_mean_size": 33.3}}}, {"quantity": "the largest rise on the whole way from the reactants to the products, any desorption included, in eV", "methods_and_checks": ["Plane-wave PAW DFT on slabs in VASP 6.6.1, with no zero-point terms. A learned potential proposed the structures, r²SCAN+rVV10 converged them, and any other method is a single point on those. This sort of step missed our check against measurements. Against 4 measured apparent activation energies, of silanes with silica's OH and of water with Al–CH₃, with zero-point terms added, r²SCAN+rVV10 was off by 0.27 eV on average (31% of their mean size), and too low in 2. On the same structures the error was 0.26 eV (30%) in HSE06-D3(BJ), 0.28 eV (33%) in rev-vdW-DF2, 0.48 eV (56%) in RPBE. Of 5 differences over 0.3 eV between those cases, r²SCAN+rVV10 had the right sign in 3, and was off by 0.45 eV (55%) on average. One reference was measured in supercritical CO₂, and one is our slope through two measured rates. No barrier of a metal precursor, or on a nitride, was checked. As a rough test of energies, one molecule's ligand exchanges in r²SCAN+rVV10 released this share of a whole cycle's measured heat, which includes the film's condensation: 72% for Al₂O₃. These checks, and any counts of repeated searches, are from calculations in our DFT code, another code. On our DFT code's structures for 81 cases, VASP's barriers and energies differed from that code's by a mean 0.016 eV in r²SCAN+rVV10 (1.4% of their mean size), by 0.009 eV or less in HSE06-D3(BJ) and RPBE (under 1%), and by 0.031 eV in rev-vdW-DF2 (3%). In the 38 quickest of 64 cases that were repeated whole, r²SCAN+rVV10's values differed by a median 0.013 eV (1%). But three of those searches ended with another path or site, and had values up to fourfold, or 1.5 eV, apart. RPBE has no dispersion term, so can put a state that dispersion binds, as it does a large adsorbed molecule, far too high. The methods' agreement is therefore also counted without it."], "members": [{"member": "Al (monomer)", "note": "Its own record lists a doubt.", "r²SCAN+rVV10": 1.4, "HSE06-D3(BJ)": 1.4, "rev-vdW-DF2": 1.25, "RPBE": 0.84}, {"member": "As", "note": "Its own record lists a doubt. In its adsorbed state a bond of the gas is already over 20% longer.", "r²SCAN+rVV10": 0.71, "HSE06-D3(BJ)": 0.71, "rev-vdW-DF2": 0.64, "RPBE": 0.47}, {"member": "B", "note": "Its own record lists a doubt. Its largest rise ends at a product far above its lowest.", "r²SCAN+rVV10": 1.21, "HSE06-D3(BJ)": 1.26, "rev-vdW-DF2": 1.08, "RPBE": 0.54}, {"member": "Ga (monomer)", "note": "Its own record lists a doubt.", "r²SCAN+rVV10": 1.44, "HSE06-D3(BJ)": 1.41, "rev-vdW-DF2": 1.28, "RPBE": 1.21}, {"member": "In (monomer)", "note": "No saddle was found.", "r²SCAN+rVV10": 2.23, "HSE06-D3(BJ)": 2.17, "rev-vdW-DF2": 1.92, "RPBE": 1.41}, {"member": "P", "note": "Its own record lists a doubt.", "r²SCAN+rVV10": 1.09, "HSE06-D3(BJ)": 1.11, "rev-vdW-DF2": 0.94, "RPBE": 1.07}], "agreement": {"margin": 0.03, "all methods but RPBE": {"on_each_member's_sign": {"agree": 6, "disagree": 0}, "on_each_pair's_order": {"agree": 14, "disagree": 0, "too_close_to_tell": 1}}, "all methods": {"on_each_member's_sign": {"agree": 6, "disagree": 0}, "on_each_pair's_order": {"agree": 12, "disagree": 2, "too_close_to_tell": 1}}, "HSE06-D3(BJ) against r²SCAN+rVV10": {"on_each_member's_sign": {"agree": 6, "disagree": 0}, "on_each_pair's_order": {"agree": 14, "disagree": 0, "too_close_to_tell": 1}, "mean_difference": -0.00333, "mean_absolute_difference_as_percent_of_the_mean_size": 2.0, "mean_absolute_difference_in_changes_between_members_as_percent_of_their_mean_size": 7.9}, "rev-vdW-DF2 against r²SCAN+rVV10": {"on_each_member's_sign": {"agree": 6, "disagree": 0}, "on_each_pair's_order": {"agree": 14, "disagree": 0, "too_close_to_tell": 1}, "mean_difference": -0.162, "mean_absolute_difference_as_percent_of_the_mean_size": 12.0, "mean_absolute_difference_in_changes_between_members_as_percent_of_their_mean_size": 14.6}, "RPBE against r²SCAN+rVV10": {"on_each_member's_sign": {"agree": 6, "disagree": 0}, "on_each_pair's_order": {"agree": 13, "disagree": 2}, "mean_difference": -0.423, "mean_absolute_difference_as_percent_of_the_mean_size": 31.4, "mean_absolute_difference_in_changes_between_members_as_percent_of_their_mean_size": 63.8}}}, {"quantity": "the saddle's energy from the gas, in eV", "methods_and_checks": ["Plane-wave PAW DFT on slabs in VASP 6.6.1, with no zero-point terms. A learned potential proposed the structures, r²SCAN+rVV10 converged them, and any other method is a single point on those. This sort of step missed our check against measurements. Against 4 measured apparent activation energies, of silanes with silica's OH and of water with Al–CH₃, with zero-point terms added, r²SCAN+rVV10 was off by 0.27 eV on average (31% of their mean size), and too low in 2. On the same structures the error was 0.26 eV (30%) in HSE06-D3(BJ), 0.28 eV (33%) in rev-vdW-DF2, 0.48 eV (56%) in RPBE. Of 5 differences over 0.3 eV between those cases, r²SCAN+rVV10 had the right sign in 3, and was off by 0.45 eV (55%) on average. One reference was measured in supercritical CO₂, and one is our slope through two measured rates. No barrier of a metal precursor, or on a nitride, was checked. As a rough test of energies, one molecule's ligand exchanges in r²SCAN+rVV10 released this share of a whole cycle's measured heat, which includes the film's condensation: 72% for Al₂O₃. These checks, and any counts of repeated searches, are from calculations in our DFT code, another code. On our DFT code's structures for 81 cases, VASP's barriers and energies differed from that code's by a mean 0.016 eV in r²SCAN+rVV10 (1.4% of their mean size), by 0.009 eV or less in HSE06-D3(BJ) and RPBE (under 1%), and by 0.031 eV in rev-vdW-DF2 (3%). In the 38 quickest of 64 cases that were repeated whole, r²SCAN+rVV10's values differed by a median 0.013 eV (1%). But three of those searches ended with another path or site, and had values up to fourfold, or 1.5 eV, apart. RPBE has no dispersion term, so can put a state that dispersion binds, as it does a large adsorbed molecule, far too high. The methods' agreement is therefore also counted without it."], "members": [{"member": "Al (monomer)", "note": "Only a part of the step has a saddle."}, {"member": "As", "note": "Its own record lists a doubt. In its adsorbed state a bond of the gas is already over 20% longer.", "r²SCAN+rVV10": -0.89, "HSE06-D3(BJ)": -1.08, "rev-vdW-DF2": -0.73, "RPBE": 0.33}, {"member": "B", "note": "Its own record lists a doubt. Its largest rise ends at a product far above its lowest. Its saddle is very loose, or another motion's.", "r²SCAN+rVV10": -1.53, "HSE06-D3(BJ)": -1.63, "rev-vdW-DF2": -1.34, "RPBE": -0.3}, {"member": "Ga (monomer)", "note": "Its own record lists a doubt.", "r²SCAN+rVV10": -1.42, "HSE06-D3(BJ)": -1.47, "rev-vdW-DF2": -1.08, "RPBE": 0.12}, {"member": "In (monomer)", "note": "The path rises with no saddle."}, {"member": "P", "note": "Only a part of the step has a saddle."}], "agreement": {"margin": 0.03, "all methods but RPBE": {"on_each_member's_sign": {"agree": 3, "disagree": 0}, "on_each_pair's_order": {"agree": 3, "disagree": 0}}, "all methods": {"on_each_member's_sign": {"agree": 1, "disagree": 2}, "on_each_pair's_order": {"agree": 3, "disagree": 0}}, "HSE06-D3(BJ) against r²SCAN+rVV10": {"on_each_member's_sign": {"agree": 3, "disagree": 0}, "on_each_pair's_order": {"agree": 3, "disagree": 0}, "mean_difference": -0.113, "mean_absolute_difference_as_percent_of_the_mean_size": 8.9, "mean_absolute_difference_in_changes_between_members_as_percent_of_their_mean_size": 21.9}, "rev-vdW-DF2 against r²SCAN+rVV10": {"on_each_member's_sign": {"agree": 3, "disagree": 0}, "on_each_pair's_order": {"agree": 3, "disagree": 0}, "mean_difference": 0.23, "mean_absolute_difference_as_percent_of_the_mean_size": 18.0, "mean_absolute_difference_in_changes_between_members_as_percent_of_their_mean_size": 28.1}, "RPBE against r²SCAN+rVV10": {"on_each_member's_sign": {"agree": 1, "disagree": 2}, "on_each_pair's_order": {"agree": 3, "disagree": 0}, "mean_difference": 1.33, "mean_absolute_difference_as_percent_of_the_mean_size": 103.9, "mean_absolute_difference_in_changes_between_members_as_percent_of_their_mean_size": 50.0}}}, {"quantity": "the adsorption energy, in eV", "methods_and_checks": ["Plane-wave PAW DFT on slabs in VASP 6.6.1, with no zero-point terms. A learned potential proposed the structures, r²SCAN+rVV10 converged them, and any other method is a single point on those. This sort of step missed our check against measurements. Against 4 measured apparent activation energies, of silanes with silica's OH and of water with Al–CH₃, with zero-point terms added, r²SCAN+rVV10 was off by 0.27 eV on average (31% of their mean size), and too low in 2. On the same structures the error was 0.26 eV (30%) in HSE06-D3(BJ), 0.28 eV (33%) in rev-vdW-DF2, 0.48 eV (56%) in RPBE. Of 5 differences over 0.3 eV between those cases, r²SCAN+rVV10 had the right sign in 3, and was off by 0.45 eV (55%) on average. One reference was measured in supercritical CO₂, and one is our slope through two measured rates. No barrier of a metal precursor, or on a nitride, was checked. As a rough test of energies, one molecule's ligand exchanges in r²SCAN+rVV10 released this share of a whole cycle's measured heat, which includes the film's condensation: 72% for Al₂O₃. These checks, and any counts of repeated searches, are from calculations in our DFT code, another code. On our DFT code's structures for 81 cases, VASP's barriers and energies differed from that code's by a mean 0.016 eV in r²SCAN+rVV10 (1.4% of their mean size), by 0.009 eV or less in HSE06-D3(BJ) and RPBE (under 1%), and by 0.031 eV in rev-vdW-DF2 (3%). In the 38 quickest of 64 cases that were repeated whole, r²SCAN+rVV10's values differed by a median 0.013 eV (1%). But three of those searches ended with another path or site, and had values up to fourfold, or 1.5 eV, apart. RPBE has no dispersion term, so can put a state that dispersion binds, as it does a large adsorbed molecule, far too high. The methods' agreement is therefore also counted without it."], "members": [{"member": "Al (monomer)", "note": "Its own record lists a doubt.", "r²SCAN+rVV10": -3.48, "HSE06-D3(BJ)": -3.63, "rev-vdW-DF2": -3.04, "RPBE": -1.67}, {"member": "As", "note": "Its own record lists a doubt. In its adsorbed state a bond of the surface's own has already changed. In its adsorbed state a bond of the gas is already over 20% longer.", "r²SCAN+rVV10": -1.38, "HSE06-D3(BJ)": -1.6, "rev-vdW-DF2": -1.17, "RPBE": -0.15}, {"member": "B", "note": "Its own record lists a doubt. In its adsorbed state a bond of the surface's own has already changed. Its largest rise ends at a product far above its lowest.", "r²SCAN+rVV10": -2.37, "HSE06-D3(BJ)": -2.48, "rev-vdW-DF2": -2.11, "RPBE": -0.84}, {"member": "Ga (monomer)", "note": "Its own record lists a doubt.", "r²SCAN+rVV10": -2.75, "HSE06-D3(BJ)": -2.81, "rev-vdW-DF2": -2.34, "RPBE": -1.09}, {"member": "In (monomer)", "r²SCAN+rVV10": -2.92, "HSE06-D3(BJ)": -2.95, "rev-vdW-DF2": -2.38, "RPBE": -0.85}, {"member": "P", "note": "Its own record lists a doubt.", "r²SCAN+rVV10": -0.93, "HSE06-D3(BJ)": -1.0, "rev-vdW-DF2": -0.81, "RPBE": 0.34}], "agreement": {"margin": 0.03, "all methods but RPBE": {"on_each_member's_sign": {"agree": 6, "disagree": 0}, "on_each_pair's_order": {"agree": 15, "disagree": 0}}, "all methods": {"on_each_member's_sign": {"agree": 5, "disagree": 1}, "on_each_pair's_order": {"agree": 13, "disagree": 1, "too_close_to_tell": 1}}, "HSE06-D3(BJ) against r²SCAN+rVV10": {"on_each_member's_sign": {"agree": 6, "disagree": 0}, "on_each_pair's_order": {"agree": 15, "disagree": 0}, "mean_difference": -0.107, "mean_absolute_difference_as_percent_of_the_mean_size": 4.6, "mean_absolute_difference_in_changes_between_members_as_percent_of_their_mean_size": 7.1}, "rev-vdW-DF2 against r²SCAN+rVV10": {"on_each_member's_sign": {"agree": 6, "disagree": 0}, "on_each_pair's_order": {"agree": 15, "disagree": 0}, "mean_difference": 0.33, "mean_absolute_difference_as_percent_of_the_mean_size": 14.3, "mean_absolute_difference_in_changes_between_members_as_percent_of_their_mean_size": 16.6}, "RPBE against r²SCAN+rVV10": {"on_each_member's_sign": {"agree": 5, "disagree": 1}, "on_each_pair's_order": {"agree": 13, "disagree": 1, "too_close_to_tell": 1}, "mean_difference": 1.59, "mean_absolute_difference_as_percent_of_the_mean_size": 69.2, "mean_absolute_difference_in_changes_between_members_as_percent_of_their_mean_size": 33.5}}}, {"quantity": "the reaction energy, in eV", "methods_and_checks": ["Plane-wave PAW DFT on slabs in VASP 6.6.1, with no zero-point terms. A learned potential proposed the structures, r²SCAN+rVV10 converged them, and any other method is a single point on those. This sort of step missed our check against measurements. Against 4 measured apparent activation energies, of silanes with silica's OH and of water with Al–CH₃, with zero-point terms added, r²SCAN+rVV10 was off by 0.27 eV on average (31% of their mean size), and too low in 2. On the same structures the error was 0.26 eV (30%) in HSE06-D3(BJ), 0.28 eV (33%) in rev-vdW-DF2, 0.48 eV (56%) in RPBE. Of 5 differences over 0.3 eV between those cases, r²SCAN+rVV10 had the right sign in 3, and was off by 0.45 eV (55%) on average. One reference was measured in supercritical CO₂, and one is our slope through two measured rates. No barrier of a metal precursor, or on a nitride, was checked. As a rough test of energies, one molecule's ligand exchanges in r²SCAN+rVV10 released this share of a whole cycle's measured heat, which includes the film's condensation: 72% for Al₂O₃. These checks, and any counts of repeated searches, are from calculations in our DFT code, another code. On our DFT code's structures for 81 cases, VASP's barriers and energies differed from that code's by a mean 0.016 eV in r²SCAN+rVV10 (1.4% of their mean size), by 0.009 eV or less in HSE06-D3(BJ) and RPBE (under 1%), and by 0.031 eV in rev-vdW-DF2 (3%). In the 38 quickest of 64 cases that were repeated whole, r²SCAN+rVV10's values differed by a median 0.013 eV (1%). But three of those searches ended with another path or site, and had values up to fourfold, or 1.5 eV, apart. RPBE has no dispersion term, so can put a state that dispersion binds, as it does a large adsorbed molecule, far too high. The methods' agreement is therefore also counted without it."], "members": [{"member": "Al (monomer)", "note": "Its own record lists a doubt.", "r²SCAN+rVV10": -2.2, "HSE06-D3(BJ)": -2.31, "rev-vdW-DF2": -1.96, "RPBE": -1.29}, {"member": "As", "note": "Its own record lists a doubt. In RPBE another of its products lies lower. In its adsorbed state a bond of the gas is already over 20% longer.", "r²SCAN+rVV10": -0.99, "HSE06-D3(BJ)": -1.27, "rev-vdW-DF2": -0.78, "RPBE": 0.23}, {"member": "B", "note": "Its own record lists a doubt. Its largest rise ends at a product far above its lowest.", "r²SCAN+rVV10": -2.22, "HSE06-D3(BJ)": -2.4, "rev-vdW-DF2": -1.96, "RPBE": -1.02}, {"member": "Ga (monomer)", "note": "Its own record lists a doubt.", "r²SCAN+rVV10": -1.32, "HSE06-D3(BJ)": -1.41, "rev-vdW-DF2": -1.07, "RPBE": -0.39}, {"member": "In (monomer)", "r²SCAN+rVV10": -0.99, "HSE06-D3(BJ)": -1.08, "rev-vdW-DF2": -0.76, "RPBE": -0.08}, {"member": "P", "note": "Its own record lists a doubt.", "r²SCAN+rVV10": -1.37, "HSE06-D3(BJ)": -1.42, "rev-vdW-DF2": -1.18, "RPBE": -0.35}], "agreement": {"margin": 0.03, "all methods but RPBE": {"on_each_member's_sign": {"agree": 6, "disagree": 0}, "on_each_pair's_order": {"agree": 12, "disagree": 0, "too_close_to_tell": 3}}, "all methods": {"on_each_member's_sign": {"agree": 5, "disagree": 1}, "on_each_pair's_order": {"agree": 12, "disagree": 3}}, "HSE06-D3(BJ) against r²SCAN+rVV10": {"on_each_member's_sign": {"agree": 6, "disagree": 0}, "on_each_pair's_order": {"agree": 12, "disagree": 0, "too_close_to_tell": 3}, "mean_difference": -0.133, "mean_absolute_difference_as_percent_of_the_mean_size": 8.8, "mean_absolute_difference_in_changes_between_members_as_percent_of_their_mean_size": 14.6}, "rev-vdW-DF2 against r²SCAN+rVV10": {"on_each_member's_sign": {"agree": 6, "disagree": 0}, "on_each_pair's_order": {"agree": 13, "disagree": 0, "too_close_to_tell": 2}, "mean_difference": 0.23, "mean_absolute_difference_as_percent_of_the_mean_size": 15.2, "mean_absolute_difference_in_changes_between_members_as_percent_of_their_mean_size": 4.9}, "RPBE against r²SCAN+rVV10": {"on_each_member's_sign": {"agree": 5, "disagree": 1}, "on_each_pair's_order": {"agree": 12, "disagree": 1, "too_close_to_tell": 2}, "mean_difference": 1.03, "mean_absolute_difference_as_percent_of_the_mean_size": 68.1, "mean_absolute_difference_in_changes_between_members_as_percent_of_their_mean_size": 25.5}}}]}